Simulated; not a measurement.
{"formula": "YF3", "space_group": "Pnma", "property": "point defect", "of": {"defect": "Hf on Y's site"}, "method": {"name": "r²SCAN supercell at one k-point, searched from several starting structures in PBEsol, relaxed in VASP, given its energies by single points in our DFT code, corrected for its size, and set against HSE06's band edges, with VASP's changes of energy in a larger supercell of 192 atoms", "program": "VASP 6.6.1 for the supercells' structures, with our DFT code for their energies, our DFT code for the band edges and the permittivity, and pydefect 0.10.1 for the correction", "known_error": "Twenty donors' levels were 0.15 eV from measured ones on average, but the seven deeper than 0.1 eV were 0.4 off and the worst 1.4; formation energies were 0.5 eV off for Schottky and Frenkel pairs, nearly all in halides, and a like calculation of neutral oxygen vacancies was 0.8 eV off; those tests had no larger supercell. All those tests but the oxygen vacancies' had VASP's energies for the supercells, and not our DFT code's. The cells weren't relaxed again in our DFT code, which would usually change the energies only slightly. A capture's relaxation and emission peak are more sensitive to that."}, "notes": ["Charges from +1 to −3 were calculated, in a supercell of 96 atoms whose images lie 10.3 Å apart. There, at one mean-value k-point, away from Γ, VASP relaxed 32 defect structures with PBEsol, and then, with r²SCAN, the best at each charge that the defect held. A relaxation stops, often at its first step in the second functional, once it is predicted to gain under 4 meV more in the first or 8 meV in the second, and that gain is counted. One that runs out of steps may have up to 50 meV left. The size correction (after Kumagai and Oba) uses a static permittivity of 9.2 to 14.1 by axis.", "Where Hf has a partly filled d or f shell, its levels are less sure, since r²SCAN misplaces such a shell.", "The remaining notes are on the crystal's structure and ground state.", "The gap of a halide in r²SCAN is typically 25 to 35% too narrow, by our tests."], "caution": "Some of these results are doubtful; see the notes after them.", "values": {"host_band_gap_eV": 10.26, "stable_charges": null, "transition_levels": [{"charges": "+1/0", "above_valence_band_eV": 7.9, "below_conduction_band_eV": 2.35}, {"charges": "0/-1", "above_valence_band_eV": null, "below_conduction_band_eV": null}, {"charges": "-1/-2", "above_valence_band_eV": null, "below_conduction_band_eV": null}, {"charges": "-2/-3", "above_valence_band_eV": 9.88, "below_conduction_band_eV": 0.38}], "formation_energy_with_fermi_level_at_valence_band_top_eV": {"+1": -6.51, "0": 1.4, "-1": null, "-2": 20.17, "-3": 30.05}, "formation_energy_with_fermi_level_in_mid_gap_eV": -1.38, "growth_for_these_energies": {"favours_the_defect": "most", "chemical_potentials_from_elements_at_0_K_eV": {"Hf": 0.0, "Y": -2.65}, "in_equilibrium_with": ["elemental Hf", "solid YHf₃F₁₅ (structure by analogy)"]}, "unpaired_electrons": {"+1": 0, "0": 1, "-1": 0, "-2": 1, "-3": 0}, "capture_of_a_carrier": {"charge_before": 0, "captures": "hole", "zero_phonon_line_eV": 7.9, "relaxation_energy_eV": 1.73, "mean_phonon_energy_meV": 49, "huang_rhys_factor": 35.5, "classical_barrier_to_nonradiative_capture_eV": 5.5, "emission_peak_if_radiative_eV": 6.17, "emission_width_at_300_K_eV": 0.8}}, "structure": {"cell": {"a": 6.378, "b": 6.862, "c": 4.375}, "sites": [["Y", "4c", 0.1311, 0.25, 0.0621], ["F", "4c", 0.4775, 0.25, 0.912], ["F", "8d", 0.1653, 0.5632, 0.8798]], "relaxed_in": "r²SCAN", "starting_structure": "a measured one from the Crystallography Open Database"}, "ground_state": {"method": "r²SCAN", "program": "our DFT code", "energy_above_hull_meV_per_atom": 0, "magnetic_order": "none"}, "notes_on_the_results": {"notes": ["Aligned by the mean electrostatic potential, HSE06's valence-band top lies 1.10 eV below r²SCAN's, and its conduction-band bottom 0.48 eV above r²SCAN's, whose gap is 8.68 eV with the supercell's settings. Unless it is said below, a deep level stays put while those edges move, so its depth changes by that edge's shift.", "The formation energies and levels are from single points in our DFT code with r²SCAN, at the same k-point, on the structures that VASP relaxed: the perfect cell's and the defect's at charges of +1, 0, −1, −2 and −3. The elements' energies are our DFT code's too, as the chemical potentials are. The structures, the spins, the orbitals that decide which states count, the changes in the larger supercell and the relaxation that follows a capture are VASP's. So are r²SCAN's own gap and band edges above, and the energy by which the perfect crystal traps a carrier, which therefore compares only roughly with the energies here.", "With r²SCAN, VASP also relaxed the states that are stable or nearly so in a larger supercell, of 192 atoms whose images lie 13.7 Å apart, and corrected them likewise. That changed their energies by 0.00 eV at +1, +0.01 eV at 0, +0.10 eV at −1, +0.03 eV at −2 and +0.30 eV at −3. The results include those changes, while the structures, the relaxation that follows a capture and any other state's energy are the first cell's. Counting from the valence-band top, the first cell alone gave (+1/0) at 7.89 eV; (0/−2) at 9.38 eV; (−2/−3) at 9.61 eV. Not all of that is settled. A still larger cell might move (−2/−3) by up to as much again, either way.", "At a charge of +1, it has 9 F at 2.09 to 2.31 Å, where Y had 9 F at 2.29 to 2.50 Å. At a charge of 0, with one unpaired electron and 92% of the atoms' spin on one Hf, it has 8 F at 2.17 to 2.25 Å, where Y had 9 F at 2.29 to 2.50 Å. At a charge of −2, with one unpaired electron and 66% of the atoms' spin on one Hf, it has 6 F at 2.15 to 2.32 Å, where Y had 9 F at 2.29 to 2.50 Å, and lies 0.8 Å off the site, and one F atom has moved 0.7 Å away from the defect's site. At a charge of −3, it has 6 F at 2.16 to 2.30 Å, where Y had 9 F at 2.29 to 2.50 Å, and lies 0.8 Å off the site, and one F atom has moved 0.8 Å away from the defect's site.", "At a charge of 0 the defect can capture a hole from the valence-band top, which frees 7.90 eV. The atoms then move, by 4.7 amu^½ Å in mass-weighted distance, and give 1.73 eV to phonons, so the emission peaks at 6.17 eV. Of that relaxation, 0.57 eV is the correction for the cell's size, mostly for the ions' polarisation beyond it. The motion and its forces are only those within the cell. By the forces that set off that motion, the phonons' mean energy is 49 meV, and so the Huang–Rhys factor is 36. That makes the band 0.68 eV wide at half its height in the cold, and 0.80 eV at 300 K. The two states' parabolas cross 5.5 eV up, which is the classical barrier to capture without light. Any error in HSE06's gap passes into these energies. Stiff modes rule the phonons' mean energy, so the Huang–Rhys factor is a lower bound. The hole is taken from its band's edge, though by this method it first traps itself in this crystal, by 1.57 eV, which would lower the zero-phonon line by as much. In our tests in GaN, this method's emission peaks were 0.15 to 0.9 eV too low.", "The closed shell at a charge of −1 came out unstable beside a stable open one, from whose structure it wasn't started. So a lower form or spin of it may have been missed, and its energy and levels aren't settled.", "These numbers aren't settled, and are only for information. The charges that came out stable are +1, 0, −2 and −3. With the Fermi level at the valence-band top, the formation energy came out at 10.93 eV at a charge of −1. Counted from the valence-band top, the runs put the level (0/−2) at 9.39 eV.", "F₂ is taken as no richer than at 1000 K and 1 bar, and all else is at 0 K. With the Fermi level less than 6.51 eV above the valence-band top, or less than 0.24 eV below the conduction-band bottom, its energy is below zero, so it would form until it had pushed the Fermi level back.", "The level (−2/−3) lies inside r²SCAN's own conduction band, and would leave the gap if it moved with that edge to HSE06's. By this method, the last electron at a charge of −3 is bound hardly more deeply, if at all, than one that traps itself in the perfect crystal, which gains 1.32 eV with its self-interaction avoided. So it may belong or pass to the host, and that charge may not be stable. Its structure at a charge of −1 isn't described here, and may differ by bonds that are broken or made. Only the nearest neighbours are listed, so longer bonds may be left out. HSE06 often makes so wide a gap too narrow, by a few tenths of an eV or, in the widest, by over 2 eV, so levels may lie further from one edge or both than is given, and one just inside the true gap may be missed. The edges' error also passes into the formation energies of charged states, and of those with a shallow or localised carrier."]}, "run_times": {"this_property": ["Our DFT code, r²SCAN single point, 7 runs: from 8 s (96 atoms, 1 k-point) to 3.2 min (96 atoms, 1 k-point, spin-polarised, charged cell) on 4 vCPUs (Intel Xeon), summing to 9.9 min.", "Our DFT code, HSE06 single point with band energies (16 atoms, 45 k-points, bands at 8 k-points): 62 s on 16 vCPUs (AMD EPYC).", "Our DFT code, r²SCAN single point with band energies (16 atoms, 108 k-points, bands at 4 k-points): 7 s on 4 vCPUs (AMD EPYC).", "Our DFT code, r²SCAN DFPT Γ-point phonons, permittivity and Born charges with their ground state (16 atoms, 48 k-points, further k-points of its own for the field's response): 24 s on 16 vCPUs (AMD EPYC).", "pydefect, finite-size charge corrections, 39 runs: 2 to 3 s each on 4 vCPUs, summing to 95 s.", "Its runs, timed or not, include those on the perfect crystal, and any on an element, but not those behind its hull of competing phases."]}}